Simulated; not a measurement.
{"formula": "La2Co2PdP4", "space_group": "P-4m2", "property": "Bader charges", "method": {"name": "r²SCAN, with Bader's analysis of the density", "program": "our DFT code", "known_error": "In our tests on over 100 crystals, our DFT code's and VASP's mean charges of an element differed by 0.01 e in the median, and by about 0.3 e at most, in perchlorates, where our DFT code's match a calculation with all the electrons."}, "notes": ["Sites are numbered by element in the order of the structure's list, and are given only where an element's atoms differ by 0.05 e or more.", "A Bader charge is not an oxidation state: in a salt it's usually smaller, and in an alloy it also counts how the atoms share the space.", "Our own script averages the atoms' charges, and gives any maximum of the density on a bond between two like atoms of a non-metal or metalloid to those atoms.", "Electrons between the atoms, as in an electride, count as an atom's unless the density has a maximum there.", "The remaining notes are on the crystal's structure and ground state.", "r²SCAN puts the magnetic metals Cr, Fe and Co too low in energy beside many of their compounds, so one that has been made can seem unstable, most of all where that element is among its competing phases.", "r²SCAN can give a metal moments that are too large, or that the real one lacks, and can choose the wrong order."], "caution": "The crystal's structure or ground state is in some doubt; see the notes after the results.", "values": {"mean_charges_e": {"La": 1.59, "Co": 0.08, "Pd": -0.32, "P": -0.75}, "charges_of_unlike_sites_e": {"P1": -0.79, "P2": -0.72}, "mean_basin_volumes_Å3": {"La": 19.6, "Co": 12.0, "Pd": 18.5, "P": 18.8}}, "structure": {"cell": {"a": 4.029, "c": 9.662}, "sites": [["La", "2g", 0, 0.5, 0.2552], ["Co", "1a", 0, 0, 0], ["Co", "1b", 0.5, 0.5, 0], ["Pd", "1c", 0.5, 0.5, 0.5], ["P", "2g", 0, 0.5, 0.6436], ["P", "2g", 0, 0.5, 0.8883]], "relaxed_in": "r²SCAN", "starting_structure": "a calculated one, made by putting other elements into a structure from the Materials Project or the Crystallography Open Database and relaxing it with the learned potential PET-OMat"}, "ground_state": {"method": "r²SCAN", "program": "our DFT code", "energy_above_hull_meV_per_atom": 62, "magnetic_order": "antiferromagnetic", "kind_of_order_is_decided_in_this_method": false}, "notes_on_the_results": {"notes": ["The remaining notes are on the crystal's structure and ground state.", "The magnetic order is undecided, since the lowest states are too close to rank with confidence."]}, "run_times": {"this_property": ["Our DFT code, r²SCAN single point with Bader charges (18 atoms, 288 k-points, spin-polarised): 51 s on 16 vCPUs (AMD EPYC)."]}}